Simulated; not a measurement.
{"title": "H₂S(g) → SH* + H*, at two bonded surface atoms (bare Al and bare As) on AlAs(110)", "sort": "dissociative adsorption", "process": "epitaxy on AlAs from the vapour, or its doping, pretreatment or contamination", "equation": "H₂S(g) → SH* + H*", "surface": "AlAs(110): unreconstructed, and the face of cleavage rather than the usual one of growth. It is clean. The site is two bonded surface atoms (Al and As), which are bare. In the equation, * marks a group on the surface.", "molecules": ["hydrogen sulfide"], "series": [{"series": "dissociative adsorption, as the reaction changes (crystal: AlAs; face: (110); cover of the other sites: none; at two bonded surface atoms (bare Al and bare As))", "what_changes": "the reaction", "here": "H₂S(g) → SH* + H*"}, {"series": "dissociative adsorption, as the crystal changes (reaction: H₂S(g) → SH* + H*; face: (110); cover of the other sites: none; site: two bonded surface atoms)", "what_changes": "the crystal", "here": "AlAs, at two bonded surface atoms (bare Al and bare As)"}, {"series": "dissociative adsorption, as the face changes (reaction: H₂S(g) → SH* + H*; crystal: AlAs; cover of the other sites: none)", "what_changes": "the face", "here": "(110), at two bonded surface atoms (bare Al and bare As)"}], "method": {"slab": "The slab has 5 atomic layers, and was built at the bulk's r²SCAN+rVV10 lattice constants. Its lowest layer is held, as is the underside's ending of H. The top's reconstruction and cover were chosen, and weren't tested against others. For this record DFT relaxed all but the 24 held atoms of the slab's 72 (Al₃₀As₃₀H₁₂), in a periodic cell of 12.02 by 11.33 Å at 90° (1.36 nm²) that is 25 Å high. Any DFT that went into making the slab beforehand, as for its lattice constants, was done in our DFT code, another plane-wave PAW code.", "dft": "Plane-wave PAW DFT in VASP 6.6.1, with a cutoff of 500 eV, a 2×2 mesh of k-points shifted from Γ by 0.5 and 0.5 of a step, Gaussian smearing of 0.02 eV and a dipole correction. Each gas is one molecule in a box, at the same cutoff. The PAW datasets are VASP's Al, As_d, H_GW and S_h, whose projectors are applied in real space on slabs. Structures were converged on r²SCAN+rVV10's own forces, to 0.03 eV/Å unless a doubt says otherwise, by our optimiser, in which a learned potential only chooses the next point. Each energy is then a single point from a fresh start, with its total moment held at a whole number. Where a closed shell on a slab had orbitals that polarise easily, or a narrow gap, a start with opposed moments was tried too, and a triplet if that won, if the gap was narrow or, in r²SCAN+rVV10, if one atom had filled and empty levels close together. A molecule with a small gap was tried at other total moments. Other methods began from r²SCAN+rVV10's moments, and on a slab kept an open shell's total. The lowest state is given, and that search can miss a lower one. The values in HSE06-D3(BJ), rev-vdW-DF2 and RPBE are such single points on r²SCAN+rVV10's structures, and not those methods' own minima or saddles. RPBE has no dispersion term, so can put a state that dispersion binds, as it does a large adsorbed molecule, far too high. Short launches in RPBE start each run, seed its spins, and print the charges of r²SCAN+rVV10's orbitals, which they then hold still. Their energies and forces, of which VASP can warn, aren't used.", "search": "Paths were searched with the potential PET-MAD (PET-MAD-S 1.6, learned from r²SCAN without spin), with D3(BJ) added. From 2 choices of reacting atoms it relaxed 96 poses with the bonds half made, tried to climb from 16 of them to saddles, and drove the bonds from 10 other starts, and found 7 paths, repeats included. The choices were of these sorts: SH goes to the Al atom and H to the As atom; SH goes to the As atom and H to the Al atom. 2 of the lowest paths were then tried in DFT. The record gives one that runs downhill from the gas if there is one, and otherwise the lowest, preferring those without side reactions. Each saddle has a negative curvature in DFT, and was followed down on both sides. A lower path, or another reaction altogether, may exist. Any barrier between the gas and the path's start wasn't searched for in DFT.", "zero_point_terms": "They are harmonic, from the vibrations of 9 atoms at and around the reacting bonds, with all the others held. Each is for r²SCAN+rVV10's own states, and needn't suit a method whose value is between others. DFT's are from central differences of 0.03 Å, which soften the turning of an X–H, so that a free H₂'s or HF's reads up to about 200i cm⁻¹. "}, "known_errors": ["This sort of step missed our check against measurements. Against 3 measured activation energies of hydrides' and HCl's sticking on Si(001) and Ge(001), with zero-point terms added and the lowest of our mechanisms for each, r²SCAN+rVV10 was off by 0.33 eV on average (98% of their mean size), and too low in each. On the same structures the error was 0.26 eV (77%) in HSE06-D3(BJ), 0.21 eV (62%) in rev-vdW-DF2, 0.19 eV (57%) in RPBE. An apparent activation energy of sticking is only a rough measure of the saddle's energy from the gas. These checks, and any counts of repeated searches, are from calculations in our DFT code, another code. On our DFT code's structures for 81 cases, VASP's barriers and energies differed from that code's by a mean 0.016 eV in r²SCAN+rVV10 (1.4% of their mean size), by 0.009 eV or less in HSE06-D3(BJ) and RPBE (under 1%), and by 0.031 eV in rev-vdW-DF2 (3%). In the 38 quickest of 64 cases that were repeated whole, r²SCAN+rVV10's values differed by a median 0.013 eV (1%). But three of those searches ended with another path or site, and had values up to fourfold, or 1.5 eV, apart.", "In 94 random steps of this kind, a second search with two to four times the tries found a path more than 0.1 eV lower, or one with no barrier, in 6, where barriers averaged 1.0 eV. Six slower ones hadn't ended, and neither search can find a mechanism that wasn't among its routes.", "In our DFT code, a finer k-mesh moved barriers and reaction energies by under 0.01 eV on average (under 1%), and by 0.17 eV at most.", "Energies are electronic ones, extrapolated to no smearing, with no zero-point, thermal or entropy terms and no spin–orbit coupling. They hold for this slab and coverage, and the slab's size wasn't varied for this case."], "reacting_bonds": {"site_and_mechanism": "SH goes to the Al atom and H to the As atom", "bonds_to_form": ["S73–Al8", "H74–As4"], "bonds_to_break": ["S73–H74"]}, "outcome": "One saddle was found on the path.", "values": [{"quantity": "barrier", "definition": "The energy of the saddle less that of the adsorbed complex. The path itself starts 0.11 eV above the latter, and no barrier between those two was calculated.", "eV": {"r²SCAN+rVV10": 0.89, "HSE06-D3(BJ)": 0.96, "rev-vdW-DF2": 0.87, "RPBE": 0.85}, "agreement": "The slab's 3 methods with dispersion span 0.09 eV, or 10% of r²SCAN+rVV10's value.", "zero_point_term_to_add_eV": {"r²SCAN+rVV10": -0.1}}, {"quantity": "saddle's energy from the gas", "definition": "The energy of the saddle less that of the reactants apart. It's negative where the saddle lies below the gas's level.", "eV": {"r²SCAN+rVV10": -0.21, "HSE06-D3(BJ)": -0.23, "rev-vdW-DF2": -0.13, "RPBE": 0.36}, "agreement": "The slab's 3 methods with dispersion agree on the sign, and span 0.10 eV, or 48% of r²SCAN+rVV10's value. RPBE, without dispersion, has the opposite sign to r²SCAN+rVV10.", "zero_point_term_to_add_eV": {"r²SCAN+rVV10": -0.03}}, {"quantity": "reverse barrier", "definition": "The energy of the saddle less that of the path's end.", "eV": {"r²SCAN+rVV10": 1.08, "HSE06-D3(BJ)": 1.15, "rev-vdW-DF2": 1.03, "RPBE": 1.06}, "agreement": "The slab's 3 methods with dispersion span 0.12 eV, or 11% of r²SCAN+rVV10's value.", "zero_point_term_to_add_eV": {"r²SCAN+rVV10": -0.07}}, {"quantity": "adsorption energy", "definition": "The energy of the adsorbed complex less that of the reactants apart. It's negative where the gas binds, before it reacts. Only places near the reacting sites were searched.", "eV": {"r²SCAN+rVV10": -1.1, "HSE06-D3(BJ)": -1.18, "rev-vdW-DF2": -1.0, "RPBE": -0.49}, "agreement": "The slab's 3 methods with dispersion agree on the sign, and span 0.18 eV, or 16% of r²SCAN+rVV10's value. RPBE, without dispersion, has the same sign as r²SCAN+rVV10.", "zero_point_term_to_add_eV": {"r²SCAN+rVV10": 0.07}}, {"quantity": "reaction energy", "definition": "The energy of the path's end less that of the reactants apart. It's negative where the step releases energy. The product is the minimum in which this path ends, and may not be the lowest.", "eV": {"r²SCAN+rVV10": -1.29, "HSE06-D3(BJ)": -1.38, "rev-vdW-DF2": -1.16, "RPBE": -0.7}, "agreement": "The slab's 3 methods with dispersion agree on the sign, and span 0.22 eV, or 17% of r²SCAN+rVV10's value. RPBE, without dispersion, has the same sign as r²SCAN+rVV10.", "zero_point_term_to_add_eV": {"r²SCAN+rVV10": 0.04}}], "rate_constants": {"about": "log₁₀ of rates in s⁻¹ over one saddle at one site, by harmonic transition-state theory. Each takes its method's energies, and r²SCAN+rVV10's quantum vibrations of the atoms that the zero-point terms cover, with those under 50 cm⁻¹ raised to that. The spread is that of the methods with dispersion. It isn't the whole error, since tunnelling, other paths, anharmonic motion and the other atoms' entropy are left out. None is given where a barrier is too low for the theory, or from a molecule that the method binds by under 3kT. They haven't been checked against measurements, and aren't rates of growth or etching.", "tables": [{"of": "From the gas over the saddle. It's for a free site and an ideal gas at 1 Torr, and holds while adsorbed molecules mostly desorb again. None is given where they would mostly fill the site.", "rates": [{"celsius": 400, "log10_per_second": {"r²SCAN+rVV10": 4.1, "HSE06-D3(BJ)": 4.2, "rev-vdW-DF2": 3.5, "RPBE": -0.2}, "spread_in_decades": 0.7}, {"celsius": 550, "log10_per_second": {"r²SCAN+rVV10": 3.9, "HSE06-D3(BJ)": 4.0, "rev-vdW-DF2": 3.4, "RPBE": 0.4}, "spread_in_decades": 0.6}, {"celsius": 700, "log10_per_second": {"r²SCAN+rVV10": 3.8, "HSE06-D3(BJ)": 3.8, "rev-vdW-DF2": 3.3, "RPBE": 0.8}, "spread_in_decades": 0.5}]}, {"of": "From the adsorbed complex over the saddle. The molecule can desorb instead, so this doesn't rank gases by how readily they react.", "rates": [{"celsius": 400, "log10_per_second": {"r²SCAN+rVV10": 7.2, "HSE06-D3(BJ)": 6.7, "rev-vdW-DF2": 7.3, "RPBE": 7.5}, "spread_in_decades": 0.6}, {"celsius": 550, "log10_per_second": {"r²SCAN+rVV10": 8.3, "HSE06-D3(BJ)": 7.9, "rev-vdW-DF2": 8.4, "RPBE": 8.6}, "spread_in_decades": 0.5}, {"celsius": 700, "log10_per_second": {"r²SCAN+rVV10": 9.1, "HSE06-D3(BJ)": 8.8, "rev-vdW-DF2": 9.2, "RPBE": 9.3}, "spread_in_decades": 0.4}]}, {"of": "Backwards from the path's end over the saddle.", "rates": [{"celsius": 400, "log10_per_second": {"r²SCAN+rVV10": 5.2, "HSE06-D3(BJ)": 4.7, "rev-vdW-DF2": 5.6, "RPBE": 5.3}, "spread_in_decades": 0.9}, {"celsius": 550, "log10_per_second": {"r²SCAN+rVV10": 6.6, "HSE06-D3(BJ)": 6.2, "rev-vdW-DF2": 6.9, "RPBE": 6.7}, "spread_in_decades": 0.7}, {"celsius": 700, "log10_per_second": {"r²SCAN+rVV10": 7.6, "HSE06-D3(BJ)": 7.2, "rev-vdW-DF2": 7.8, "RPBE": 7.7}, "spread_in_decades": 0.6}]}]}, "notes": ["HSE06-D3(BJ)'s exact exchange is on VASP's coarser grid (PRECFOCK = Fast). "], "states": {"about": "All of these are r²SCAN+rVV10's, unless a key names another method. An atom's number is its place in the cell, and a bonded neighbour is any atom within about 1.3 times the sum of the covalent radii, which at a saddle can be a mere contact. Energies count from the surface before the step, with any arriving gas far away. An imaginary wavenumber is from DFT's curvature along a direction that the optimiser's model gave, so its size is roughly a lower limit. Stiff vibrations are the harmonic ones above 1300 cm⁻¹, of the atoms around the reacting bonds alone. A slab's gap and edges are those of the whole thin slab at its k-points, surface states and underside included, so they aren't the material's own. Those points omit Γ, so they can overstate even the slab's gap, and serve only to compare states. Where a molecule has no bound empty level, its LUMO is a state of its box. The dipole is the whole cell's, and is positive where its positive end is on top. Bader's charges are from VASP's smooth valence density, in basins that critic2 found, and in tests lay up to 0.23 e from those of our DFT code (about 6% of Si's, and 10% of H's). ", "in_order": [{"state": "the surface before the step", "is": "a minimum", "bonded_neighbours_Å": {"As4": "Al7 2.41, Al8 2.41, Al16 2.46", "Al8": "As5 2.41, As4 2.41, As20 2.41"}, "bader_charges_e": {"As4": -1.83, "Al8": 1.87}, "gap_eV": {"r²SCAN+rVV10": 1.85, "HSE06-D3(BJ)": 2.2}, "band_edges_from_the_vacuum_eV": {"r²SCAN+rVV10": {"highest_filled": -5.81, "lowest_empty": -3.96}, "HSE06-D3(BJ)": {"highest_filled": -6.0, "lowest_empty": -3.8}}, "dipole_e_Å": 0.06}, {"state": "the arriving gas", "is": "a molecule of H₂S", "lengths_Å": {"S73–H74": 1.34}, "stiff_vibrations_per_cm": [2695, 2709], "bonded_neighbours_Å": {"S73": "H74 1.34, H75 1.34", "H74": "S73 1.34"}, "bader_charges_e": {"S73": 0.09, "H74": -0.05}, "homo_lumo_gap_eV": {"r²SCAN+rVV10": 6.15, "HSE06-D3(BJ)": 6.45}}, {"state": "the adsorbed complex", "is": "a minimum off the path, the lowest that was found with the gas whole, which may lie at another site", "energy_eV": -1.1, "lengths_Å": {"S73–H74": 1.37, "S73–Al8": 2.44, "H74–As11": 2.53}, "stiff_vibrations_per_cm": [2250, 2307], "bonded_neighbours_Å": {"Al8": "S73 2.44, As20 2.45, As5 2.45, As4 2.45", "As11": "Al2 2.41, Al3 2.42, Al23 2.48", "S73": "H75 1.37, H74 1.37, Al8 2.44", "H74": "S73 1.37"}, "bader_charges_e": {"Al8": 2.0, "As11": -1.84, "S73": -0.2, "H74": 0.05, "sum over the atoms from the gas": -0.1}, "gap_eV": {"r²SCAN+rVV10": 1.89, "HSE06-D3(BJ)": 2.24}, "dipole_e_Å": 0.23}, {"state": "the path's start", "is": "a minimum", "energy_eV": -1.0, "lengths_Å": {"S73–Al8": 2.48, "H74–As4": 3.28, "S73–H74": 1.35}}, {"state": "the saddle", "is": "a saddle", "energy_eV": -0.21, "lengths_Å": {"S73–Al8": 2.32, "H74–As4": 1.71, "S73–H74": 1.86}, "angles_deg": {"H74–S73–Al8": 67, "S73–H74–As4": 136}, "imaginary_wavenumber_per_cm": 775, "stiff_vibrations_per_cm": [2603], "bonded_neighbours_Å": {"As4": "H74 1.71, Al7 2.41, Al16 2.44, Al8 2.48", "Al8": "S73 2.32, As20 2.43, As5 2.44, As4 2.48", "S73": "H75 1.35, Al8 2.32", "H74": "As4 1.71"}, "bader_charges_e": {"As4": -1.6, "Al8": 2.04, "S73": -0.51, "H74": 0.1, "sum over the atoms from the gas": -0.45}, "gap_eV": {"r²SCAN+rVV10": 1.9, "HSE06-D3(BJ)": 2.26}, "dipole_e_Å": 0.04}, {"state": "the path's end", "is": "a minimum", "energy_eV": -1.29, "lengths_Å": {"S73–Al8": 2.21, "H74–As4": 1.51, "S73–H74": 4.16}, "stiff_vibrations_per_cm": [2196, 2587], "bonded_neighbours_Å": {"As4": "H74 1.51, Al7 2.43, Al16 2.47, Al8 2.55", "Al8": "S73 2.21, As5 2.44, As20 2.47, As4 2.55", "S73": "H75 1.35, Al8 2.21", "H74": "As4 1.51"}, "bader_charges_e": {"As4": -1.16, "Al8": 2.08, "S73": -0.71, "H74": -0.19, "sum over the atoms from the gas": -0.95}, "gap_eV": {"r²SCAN+rVV10": 1.87, "HSE06-D3(BJ)": 2.27}, "dipole_e_Å": -0.11}]}, "structures": {"about": "Positions in Å of the reacting groups and the atoms that hold them, with the vacuum along +z. The slab is periodic in its plane, so two bonded atoms may be printed a cell apart. The minima and saddles are r²SCAN+rVV10's.", "the path's start": "As4 2.01 4.02 15.50; As5 6.00 4.02 15.51; Al7 0.00 5.16 14.84; Al8 4.01 5.38 15.09; Al16 2.00 2.80 13.39; As20 4.01 7.01 13.28; S73 4.01 6.89 17.05; H74 3.03 6.23 17.70; H75 3.14 7.85 16.56", "the saddle": "As4 1.99 4.17 15.25; As5 5.99 3.99 15.49; Al7 -0.11 5.25 14.81; Al8 4.09 5.49 15.14; Al16 2.01 2.66 13.32; As20 4.03 7.06 13.28; S73 3.67 6.12 17.33; H74 2.61 4.70 16.75; H75 2.66 6.96 17.02", "the path's end": "As4 2.04 4.28 15.15; As5 6.02 3.95 15.53; Al7 -0.16 5.25 14.83; Al8 4.22 5.59 15.38; Al16 2.01 2.72 13.23; As20 4.02 6.98 13.34; S73 4.16 6.67 17.30; H74 1.87 3.34 16.31; H75 3.25 7.58 16.90"}, "run_times": ["relaxations with the learned potential PET-MAD and D3(BJ) (72 atoms): 24 s on 8 vCPUs (AMD EPYC).", "search for the step's paths with the learned potential PET-MAD and D3(BJ) (75 atoms): 1,404 s on 16 vCPUs (AMD EPYC).", "r²SCAN+rVV10 relaxation in VASP, with the learned potential PET-MAD choosing the steps, 4 runs (72 to 75 atoms): 641 to 1,497 s each on 32 vCPUs (AMD EPYC).", "r²SCAN+rVV10 single point in VASP, after a rough start in RPBE, 7 runs (72 to 75 atoms): 339 to 1,327 s each on 32 vCPUs (AMD EPYC, Intel Xeon).", "r²SCAN+rVV10 relaxation of a molecule in VASP, with the learned potential PET-MAD choosing the steps (3 atoms): 89 s on 8 vCPUs (Intel Xeon).", "r²SCAN+rVV10 single point of a molecule in VASP, after a rough start in RPBE (3 atoms): 83 s on 8 vCPUs (Intel Xeon).", "r²SCAN+rVV10 search for saddles and their ends in VASP, with the learned potential PET-MAD choosing the steps (75 atoms): 5,227 s on 32 vCPUs (AMD EPYC).", "rev-vdW-DF2 single point of a molecule in VASP, after a rough start in RPBE (3 atoms): 31 s on 8 vCPUs (AMD EPYC).", "RPBE single point of a molecule in VASP, after a rough start in RPBE (3 atoms): 19 s on 8 vCPUs (AMD EPYC).", "HSE06-D3(BJ) single point of a molecule in VASP, after a rough start in RPBE (3 atoms): 25 s on 8 vCPUs (AMD EPYC).", "rev-vdW-DF2 single point in VASP, after a rough start in RPBE, 4 runs (72 to 75 atoms): 483 to 1,067 s each on 32 vCPUs (AMD EPYC, Intel Xeon).", "RPBE single point in VASP, after a rough start in RPBE, 4 runs (72 to 75 atoms): 366 to 415 s each on 32 vCPUs (AMD EPYC, Intel Xeon).", "HSE06-D3(BJ) single point in VASP, after a rough start in RPBE, 4 runs (72 to 75 atoms): 2,187 to 5,521 s each on 32 vCPUs (AMD EPYC).", "r²SCAN+rVV10 force constants by finite differences in VASP, 4 runs (72 to 75 atoms): 5,134 to 7,479 s each on 32 vCPUs (AMD EPYC, Intel Xeon).", "r²SCAN+rVV10 force constants by finite differences in VASP (3 atoms): 328 s on 8 vCPUs (AMD EPYC)."]}